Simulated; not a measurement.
{"formula": "TiPtAuZn", "space_group": "F-43m", "property": "plasma frequency and Fermi velocity", "method": {"name": "r²SCAN", "program": "The DFT code and BoltzTraP2 26.3.1", "known_error": "In our tests on 28 metals, its plasma frequencies missed the measured ones by 13% in the median and were mostly too high, most of all in the magnets Fe and FeSn, at 1.7 and 2.6 times the measured."}, "notes": ["BoltzTraP2 interpolated the bands from 120 irreducible k-points. The sums over the Fermi surface are at 300 K, without spin–orbit coupling. The plasma frequency is Drude's, unscreened. All electrons are taken to have one mean free path λ, which isn't calculated. Correlations that make electrons heavier are left out."], "values": {"plasma_frequency_eV": 5.14, "rms_fermi_velocity_1e5_m_per_s": 4.89, "resistivity_times_mean_free_path_1e-16_ohm_m2": 9.42}, "structure": {"cell": {"a": 6.292}, "sites": [["Ti", "4a", 0, 0, 0], ["Pt", "4c", 0.25, 0.25, 0.25], ["Au", "4d", 0.75, 0.75, 0.75], ["Zn", "4b", 0.5, 0.5, 0.5]], "relaxed_in": "r²SCAN", "starting_structure": "a calculated one from the Open Quantum Materials Database"}, "ground_state": {"method": "r²SCAN", "program": "dft", "energy_above_hull_meV_per_atom": 78, "magnetic_order": "none"}, "notes_on_the_results": {"notes": ["On their own k-mesh, these sums have 0.66 states per eV and atom at the Fermi level."]}, "run_times": {"this_property": ["r²SCAN single point with band energies, 3 runs (4 atoms, 9×9×9 k-mesh): from 11 s (bands at 56 k-points) to 19 s (bands at 320 k-points) on 4 vCPUs (Intel Xeon), summing to 44 s.", "BoltzTraP2, band interpolation and Boltzmann transport, 2 runs (4 atoms, 4 bands): 7 s (120 irreducible k-points) and 8 s (56 irreducible k-points) on 4 vCPUs (AMD EPYC).", "Together these used 3.9 vCPU-minutes."]}}